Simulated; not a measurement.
{"material": "amorphous SiO₂/largely crystalline HfO₂ with an oxide layer of 75% Na and 25% Mo", "family": "dipole layers between amorphous silica and largely crystalline hafnia", "design": {"dopant": "Na", "codopant": "Mo", "share": 25}, "added_cations_1e14_per_cm2": {"Mo": 1.81, "Na": 5.44}, "method": "Learned potentials made this structure. NEP89 quenched the two films, and PET-MAD relaxed them, and then, with every mass set to 25 u, melted the middle of the stack at 5000 K, held it at 3200 K for 4.5 ps, cooled it to 1400 K in 9 ps and then to 100 K, and relaxed it. r²SCAN at 500 eV (PAW, Γ point, dipole correction) then relaxed it for up to 12 steps, towards 0.12 eV/Å. Atoms tagged 0 stayed where the potentials put them, and those tagged 2 moved as one body. The undoped stacks' and crystalline oxides' values were calculated beforehand in the DFT code, with the same PAW files. A threshold shift is the vacuum step of a blank, which is the same stack with a layer of HfO₂, less this stack's.", "check_against_measurements": "This method missed its check: for six elements, differences between mean shifts were 0.32 V off, where 0.25 was allowed and predicting no change gives 0.44. That supports a large change's direction, and not its size. The other quantities are unchecked. No measured shift was compared for Mo. No measured shift was compared for Na.", "limits": "There is no silicon channel, gate metal or fixed charge, and the layer was put at the interface by hand. The potentials have no explicit long-range electrostatics. PET-MAD's energies favour large dipoles more than r²SCAN's do, so it probably exaggerates differences between layers. The slab's free faces can set its gap. The melt's height is fixed by an assumed volume for each oxide, which the added thickness mostly repeats.", "note": "This is one small glass. Its step scatters from glass to glass by 0.6 to 1.2 V, depending on the layer, so only the mean of many is a prediction. A state's shares are as the DFT code divides it among the atoms, and another division would give other shares.", "zero_of_the_shifts": "The blank only adds HfO₂ to HfO₂, which should shift nothing, yet its vacuum step lies 0.26 ± 0.05 V from that of the stack with no layer, for an unknown cause. So the zero of these shifts is unsure by about that much, and those from the blank were mostly more negative than the measured ones.", "threshold_shift_of_all_cells_V": {"mean": -1.388, "standard_error": 0.07, "cells": 127, "mean_from_the_stack_with_no_layer": -1.122}, "r2SCAN": {"vacuum_step_hafnia_less_silica_eV": -0.092, "slab_gap_eV": 3.253, "highest_filled_state_shares": {"O": 0.95, "Si": 0.0, "Hf": 0.05, "Mo": 0.0, "Na": 0.0}, "lowest_empty_state_shares": {"O": 0.4, "Si": 0.0, "Hf": 0.04, "Mo": 0.56, "Na": 0.01}, "threshold_shift_V": -1.079, "largest_force_left_eV_per_angstrom": 0.078, "dopants": {"Mo": {"effective_coordination_number": 4.07, "oxygen_bond_angstrom": 1.787, "share_of_its_oxygens_on_Si": 0.0, "share_of_its_oxygens_on_Hf": 0.67}, "Na": {"effective_coordination_number": 4.85, "oxygen_bond_angstrom": 2.377, "share_of_its_oxygens_on_Si": 0.26, "share_of_its_oxygens_on_Hf": 0.7}}, "Si_O_Si_bridges": 46, "oxygens_on_one_Si": 4, "O_O_bonds": 0}, "structure_from_the_learned_potentials": {"cell_angstrom": [10.5, 10.5, 29.0], "elements": "O O O O O Si Si O O O O O O O Si O O Si O O O Si Si Si Si O O Si O O O Si O Si O O O O O O O Si O O O Si O Si O O Si Si O O Si O Si O O Si Si O O O Si O Si O O Si O Si Hf Hf Hf Hf Hf O O O O Hf O O Hf O Hf Hf Hf O O O O Hf O Hf O O O O O O O O O O O O O O O Hf Hf O Hf O Hf O O O Hf O Hf O O O O Hf O Hf O Hf Hf Hf O O O O O O O O O Hf Mo Na O O O Na O O O Na Na Na O Na O Mo O", "tags": "11101111001111100001111010001011000001101101100001000001001011000110000121212121212221212211122211122221221121121221221211112211111121221221221111111111111111111", "positions_angstrom": [[0.679, 10.425, 12.406], [2.459, 7.928, 10.847], [2.263, 4.253, 10.236], [6.349, 4.383, 5.973], [7.097, 8.986, 9.526], [3.319, 8.125, 12.223], [2.635, 6.113, 14.654], [3.179, 9.74, 12.677], [3.03, 7.819, 6.326], [0.044, 4.913, 8.704], [9.066, 3.389, 10.165], [7.294, 3.214, 12.342], [8.496, 9.978, 11.836], [7.437, 7.637, 11.744], [2.177, 0.3, 11.883], [4.617, 9.996, 6.494], [5.6, 1.878, 5.98], [1.66, 4.864, 8.76], [2.139, 3.711, 7.728], [4.847, 7.724, 11.832], [10.032, 7.321, 14.598], [5.954, 3.763, 11.627], [2.471, 8.999, 9.611], [7.954, 4.515, 6.238], [6.08, 6.837, 11.244], [3.749, 8.804, 8.674], [10.024, 2.492, 7.659], [2.183, 3.877, 6.107], [6.173, 3.026, 10.199], [4.959, 3.397, 8.053], [10.191, 0.376, 10.084], [8.864, 3.36, 11.825], [3.728, 3.622, 5.677], [8.817, 10.15, 6.374], [9.662, 0.844, 5.642], [1.021, 2.878, 5.512], [1.15, 9.013, 8.672], [8.857, 0.329, 14.848], [6.197, 6.642, 9.626], [2.187, 6.271, 8.165], [2.759, 7.326, 13.492], [3.114, 3.032, 10.979], [5.723, 0.973, 8.452], [9.529, 8.37, 10.087], [2.45, 10.44, 10.336], [6.803, 7.678, 8.524], [1.872, 5.429, 5.698], [10.202, 9.527, 9.156], [5.679, 7.827, 7.355], [2.317, 1.953, 11.979], [5.149, 3.364, 6.425], [10.038, 2.383, 6.031], [9.385, 9.998, 7.875], [8.171, 4.303, 7.853], [5.798, 0.552, 6.87], [3.766, 2.074, 9.866], [9.48, 3.697, 8.601], [8.848, 3.365, 5.491], [9.535, 1.919, 12.225], [4.233, 8.568, 7.16], [8.115, 8.769, 10.792], [6.043, 5.361, 11.81], [7.244, 10.468, 6.49], [8.555, 5.945, 5.721], [9.135, 7.288, 6.44], [3.415, 2.829, 16.105], [5.191, 2.305, 9.165], [8.223, 7.359, 7.799], [0.26, 7.228, 6.618], [1.817, 6.752, 6.653], [8.934, 8.699, 5.639], [9.821, 0.46, 11.667], [0.983, 1.355, 23.072], [5.494, 4.803, 19.361], [3.578, 3.106, 21.988], [10.112, 8.467, 19.428], [8.826, 6.606, 21.964], [9.276, 2.943, 19.785], [2.461, 4.854, 21.692], [1.708, 4.753, 18.153], [7.706, 4.856, 21.68], [2.452, 10.187, 18.198], [4.948, 3.11, 23.461], [7.39, 10.1, 23.498], [6.242, 1.354, 23.084], [3.707, 8.449, 17.915], [3.578, 6.607, 21.985], [2.79, 6.454, 18.063], [8.824, 10.105, 21.963], [2.135, 3.103, 23.509], [2.21, 6.92, 16.046], [9.159, 8.432, 17.56], [9.399, 3.257, 15.328], [6.243, 4.855, 23.081], [10.193, 3.105, 23.439], [0.987, 4.853, 23.074], [5.901, 3.263, 15.349], [4.843, 0.557, 15.026], [0.981, 1.388, 15.152], [4.988, 1.362, 21.502], [4.988, 8.356, 21.501], [7.392, 6.606, 23.495], [2.133, 6.606, 23.501], [6.27, 9.97, 19.165], [7.707, 8.355, 21.677], [10.235, 1.359, 21.483], [6.334, 3.012, 19.542], [9.466, 1.26, 17.418], [10.236, 8.359, 21.484], [6.931, 4.878, 17.631], [6.33, 1.478, 17.328], [6.244, 8.353, 23.079], [9.569, 5.306, 14.597], [7.391, 3.107, 23.497], [0.987, 8.356, 23.072], [3.756, 6.582, 19.844], [3.576, 10.109, 21.984], [4.947, 10.109, 23.456], [9.003, 10.172, 19.821], [2.132, 10.106, 23.505], [5.094, 8.402, 19.421], [1.486, 1.714, 18.408], [5.354, 1.258, 19.374], [6.562, 7.233, 16.521], [10.194, 6.607, 23.439], [4.947, 6.607, 23.461], [3.812, 3.151, 19.769], [7.93, 6.65, 17.861], [1.021, 7.376, 18.432], [5.994, 5.41, 15.796], [6.324, 6.764, 19.307], [2.811, 3.166, 18.036], [8.824, 3.106, 21.964], [10.232, 1.287, 19.391], [2.46, 1.358, 21.689], [10.235, 4.854, 21.486], [1.028, 9.967, 19.524], [2.462, 8.359, 21.691], [4.986, 4.86, 21.502], [3.796, 10.148, 19.901], [10.191, 10.111, 23.438], [7.706, 1.355, 21.686], [8.992, 6.769, 19.732], [0.246, 7.747, 16.402], [5.044, 1.894, 16.095], [2.206, 3.031, 14.169], [9.54, 4.54, 12.666], [4.174, 5.643, 14.872], [3.968, 1.161, 17.818], [7.728, 10.17, 17.454], [7.593, 5.493, 14.656], [4.307, 4.957, 17.711], [9.567, 5.929, 16.757], [7.959, 2.997, 17.922], [3.153, 9.27, 15.122], [8.252, 8.645, 13.984], [1.365, 9.481, 16.648], [10.347, 4.927, 19.271], [4.344, 3.521, 11.965], [9.836, 1.541, 15.636], [1.419, 5.106, 14.371]]}, "structure_after_r2SCAN": {"cell_angstrom": [10.5, 10.5, 29.0], "elements": "O O O O O Si Si O O O O O O O Si O O Si O O O Si Si Si Si O O Si O O O Si O Si O O O O O O O Si O O O Si O Si O O Si Si O O Si O Si O O Si Si O O O Si O Si O O Si O Si Hf Hf Hf Hf Hf O O O O Hf O O Hf O Hf Hf Hf O O O O Hf O Hf O O O O O O O O O O O O O O O Hf Hf O Hf O Hf O O O Hf O Hf O O O O Hf O Hf O Hf Hf Hf O O O O O O O O O Hf Mo Na O O O Na O O O Na Na Na O Na O Mo O", "tags": "11101111001111100001111010001011000001101101100001000001001011000110000121212121212221212211122211122221221121121221221211112211111121221221221111111111111111111", "positions_angstrom": [[0.682, 10.384, 12.366], [2.468, 7.934, 10.807], [2.277, 4.26, 10.223], [6.349, 4.383, 5.973], [7.093, 8.966, 9.535], [3.377, 8.164, 12.137], [2.839, 6.065, 14.472], [3.221, 9.76, 12.614], [3.03, 7.819, 6.326], [0.044, 4.913, 8.704], [9.062, 3.335, 10.127], [7.333, 3.266, 12.315], [8.485, 9.952, 11.815], [7.477, 7.563, 11.709], [2.17, 0.296, 11.862], [4.617, 9.996, 6.494], [5.6, 1.878, 5.98], [1.66, 4.864, 8.76], [2.139, 3.711, 7.728], [4.906, 7.798, 11.717], [10.263, 7.317, 14.387], [5.958, 3.757, 11.629], [2.467, 9.018, 9.597], [7.954, 4.515, 6.238], [6.098, 6.824, 11.201], [3.749, 8.804, 8.674], [10.024, 2.492, 7.659], [2.183, 3.877, 6.107], [6.169, 3.006, 10.204], [4.959, 3.397, 8.053], [10.177, 0.373, 10.076], [8.901, 3.343, 11.784], [3.728, 3.622, 5.677], [8.817, 10.15, 6.374], [9.662, 0.844, 5.642], [1.021, 2.878, 5.512], [1.15, 9.013, 8.672], [8.958, 0.307, 14.669], [6.22, 6.598, 9.586], [2.187, 6.271, 8.165], [2.888, 7.316, 13.379], [3.11, 3.024, 10.965], [5.723, 0.973, 8.452], [9.538, 8.353, 10.068], [2.446, 10.459, 10.307], [6.803, 7.678, 8.524], [1.872, 5.429, 5.698], [10.202, 9.527, 9.156], [5.679, 7.827, 7.355], [2.299, 1.947, 11.939], [5.149, 3.364, 6.425], [10.038, 2.383, 6.031], [9.385, 9.998, 7.875], [8.171, 4.303, 7.853], [5.798, 0.552, 6.87], [3.754, 2.074, 9.841], [9.48, 3.697, 8.601], [8.848, 3.365, 5.491], [9.522, 1.889, 12.212], [4.233, 8.568, 7.16], [8.132, 8.734, 10.795], [5.968, 5.359, 11.781], [7.244, 10.468, 6.49], [8.555, 5.945, 5.721], [9.135, 7.288, 6.44], [3.688, 2.837, 15.85], [5.185, 2.302, 9.167], [8.223, 7.359, 7.799], [0.26, 7.228, 6.618], [1.817, 6.752, 6.653], [8.934, 8.699, 5.639], [9.809, 0.425, 11.665], [1.276, 1.386, 22.799], [5.77, 4.833, 19.103], [3.871, 3.136, 21.714], [10.375, 8.507, 19.168], [9.119, 6.636, 21.691], [9.562, 2.972, 19.501], [2.754, 4.884, 21.418], [1.981, 4.762, 17.94], [7.999, 4.887, 21.406], [2.729, 10.228, 17.94], [5.242, 3.14, 23.187], [7.684, 10.13, 23.224], [6.536, 1.384, 22.81], [3.985, 8.473, 17.625], [3.872, 6.638, 21.711], [3.037, 6.472, 17.844], [9.117, 10.136, 21.69], [2.428, 3.133, 23.235], [2.438, 6.872, 15.855], [9.424, 8.461, 17.286], [9.524, 3.267, 15.148], [6.536, 4.886, 22.807], [10.486, 3.135, 23.166], [1.28, 4.883, 22.801], [6.151, 3.315, 15.075], [5.151, 0.586, 14.737], [1.108, 1.374, 14.852], [5.281, 1.392, 21.228], [5.281, 8.386, 21.227], [7.685, 6.636, 23.222], [2.427, 6.636, 23.228], [6.541, 10.003, 18.882], [8.0, 8.385, 21.403], [10.528, 1.389, 21.209], [6.627, 3.054, 19.261], [9.74, 1.257, 17.165], [10.529, 8.39, 21.211], [7.197, 4.927, 17.362], [6.613, 1.527, 17.05], [6.538, 8.383, 22.806], [9.784, 5.32, 14.431], [7.684, 3.137, 23.224], [1.28, 8.387, 22.798], [4.042, 6.619, 19.582], [3.869, 10.139, 21.71], [5.24, 10.139, 23.182], [9.28, 10.211, 19.546], [2.426, 10.136, 23.231], [5.362, 8.443, 19.146], [1.775, 1.735, 18.139], [5.643, 1.301, 19.106], [6.826, 7.302, 16.232], [10.487, 6.637, 23.165], [5.24, 6.637, 23.187], [4.113, 3.166, 19.488], [8.194, 6.696, 17.608], [1.281, 7.404, 18.189], [6.219, 5.431, 15.579], [6.59, 6.806, 19.028], [3.089, 3.192, 17.773], [9.117, 3.136, 21.691], [10.518, 1.321, 19.131], [2.753, 1.388, 21.416], [10.528, 4.884, 21.213], [1.303, 9.991, 19.248], [2.755, 8.389, 21.417], [5.279, 4.89, 21.228], [4.074, 10.176, 19.619], [10.484, 10.142, 23.164], [8.0, 1.385, 21.412], [9.252, 6.807, 19.457], [0.525, 7.79, 16.152], [5.326, 1.918, 15.82], [2.422, 3.0, 14.039], [9.674, 4.518, 12.522], [4.393, 5.634, 14.638], [4.263, 1.186, 17.536], [7.999, 10.208, 17.191], [7.81, 5.59, 14.424], [4.582, 5.0, 17.44], [9.827, 5.921, 16.534], [8.254, 3.053, 17.631], [3.632, 9.152, 15.081], [8.114, 8.287, 14.194], [1.67, 9.49, 16.381], [10.584, 4.961, 18.982], [4.348, 3.472, 11.965], [9.977, 1.537, 15.376], [1.627, 5.055, 14.189]]}, "run_times": ["melt and quench of 2 cells with the learned potential PET-MAD, 64 runs (161 atoms): 1,928 to 7,036 s each on 4 vCPUs (AMD EPYC, Intel Xeon).", "r²SCAN relaxation, 127 runs (161 atoms): 103 to 718 s each on 16 vCPUs (AMD EPYC, Intel Xeon).", "HSE06 single point, 4 runs (161 atoms): 745 to 790 s each on 16 vCPUs (AMD EPYC, Intel Xeon)."]}